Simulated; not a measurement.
{"formula": "BaAg2ZnF8", "space_group": "P-1", "property": "lattice thermal conductivity", "of": {"temperature_K": 600}, "method": {"name": "the phonons' Boltzmann equation with three-phonon, four-phonon and isotope scattering but none by spins, and wave-like tunnelling between branches, on forces from r²SCAN", "program": "The DFT code, phono3py 4.13 and FourPhonon 1.3, with our own scripts for the force constants", "known_error": "In our tests near 300 K, some in PBEsol, crystals that were too anharmonic for this method or had imaginary modes came out at 0.3 to 4 times the measured value."}, "notes": ["The crystal is taken as perfectly ordered, and any mixing of its elements on one kind of site, as in a solid solution, would usually lower the conductivity, and greatly if their masses differ widely.", "The forces are those of the antiferromagnetic state that was calculated, at 0 K. Heat that the spins carry is left out, and so is their scattering of phonons. That scattering would lower the lattice's part, above all where the spins are disordered. In our test at 300 K, MnF₂, MnO and MnTe, and NiO and Fe₂O₃ with a U, came out at 0.7 to 1.4 times their measured conductivities, but Cr₂O₃ at 3.4 times.", "An element's sites are numbered in the order in which the structure lists them.", "Wavevectors q are in the reciprocal axes of the conventional cell.", "The remaining notes are on the crystal's structure and ground state.", "r²SCAN can choose the wrong magnetic order, or give one to a crystal that really has none."], "caution": "Some of these results are doubtful; see the notes after them.", "structure": {"cell": {"a": 4.574, "b": 5.212, "c": 7.721, "alpha": 84.26, "beta": 91.31, "gamma": 87.13}, "sites": [["Ag", "2i", 0.4709, 0.4885, 0.2841], ["Ba", "1a", 0, 0, 0], ["Zn", "1b", 0, 0, 0.5], ["F", "2i", 0.1296, 0.7657, 0.3152], ["F", "2i", 0.1587, 0.7692, 0.7221], ["F", "2i", 0.3369, 0.2309, 0.4859], ["F", "2i", 0.4532, 0.2685, 0.9402]], "relaxed_in": "r²SCAN", "starting_structure": "a calculated one from the Alexandria database"}, "values": {"conductivity_W_per_m_K": null}, "ground_state": {"method": "r²SCAN", "program": "dft", "energy_above_hull_meV_per_atom": 62, "magnetic_order": "antiferromagnetic"}, "notes_on_the_results": {"notes": ["The conductivity isn't settled, since in displacements as large as thermal motion's at 600 K the cubic forces are 34.6% of the harmonic ones, and we trust force constants of the lattice at rest only up to 30%. The fitted force constants give no imaginary phonon.", "Its phonons' widths are on average 13.5% of their frequencies, where we trust this perturbation theory only up to 8%. The solution itself came to 1.13 W/(m K), as a mean over directions. That and the figures below may be far off, and count as no values. In our tests, crystals that were too anharmonic mostly came out at 0.4 to 0.9 times their measured conductivities, but CuI at 4 times. The force constants were fitted to the forces in 70 randomly displaced supercells, with Born charges found by perturbation theory with PBEsol+U, on the crystal as relaxed in that, with a U of 5 eV on Ag.", "By direction, the solution came to 1.09 W/(m K) along a, 1.28 along b and 0.96 along c, and its principal values are 0.67, 1.19 and 1.53. The lowest lies 47° from c.", "The heat capacity is 2.64 MJ/(m³ K). In displacements as large as classical thermal motion's, the cubic forces are 35% of the harmonic ones. The strongest bonds set that figure, which says little of a loosely held atom. Over all the modes, most of which carry little heat, the phonons' widths are on average 13.5% of their frequencies. Four-phonon collisions make 21% of the scattering of those that carry the heat.", "Half of the heat is carried by phonons below 39 cm⁻¹, and nine tenths below 181, in a spectrum that reaches 500. Half is carried by free paths of over 5.0 nm, in modes that hold 0.91% of the heat capacity. Half is carried by phonons that are faster than 1.9 km/s, and half by those that live longer than 2.3 ps. These medians follow whichever modes still carry the heat, so more scattering can raise them. Those figures are of the mean over directions. In the worst one, half of the heat is carried by modes that hold 0.44% of the heat capacity, and the carriers' velocities have a median component that way of 1.1 km/s, and their lifetimes a median of 3.0 ps. In the best, those are 0.66%, 1.6 km/s and 2.1 ps.", "By frequency, in steps of 50 cm⁻¹ from zero, the shares of the heat are 61, 20, 7, 3, 2, 1 and 2%, with 4% above 350. By branch, counted from the lowest at each wavevector, the first 6 carry 21, 28, 21, 4, 3 and 2%, and the other 30 together 21%.", "These are the 8 modes with the largest shares of the heat on this mesh of 693 wavevectors, each with its number of equivalent wavevectors, its frequency, speed and lifetime, and their joint share: branch 3 at q = (0, 1/9, 0), ×2, 30 cm⁻¹, 4.6 km/s, 7.1 ps, 3.0%; branch 3 at q = (1/11, 0, 0), ×2, 24 cm⁻¹, 4.4 km/s, 6.6 ps, 2.4%; branch 2 at q = (0, 0, 1/7), ×2, 14 cm⁻¹, 2.3 km/s, 27 ps, 2.3%; branch 3 at q = (0, 0, 1/7), ×2, 23 cm⁻¹, 3.5 km/s, 10 ps, 2.1%; branch 2 at q = (1/11, 0, 0), ×2, 17 cm⁻¹, 2.7 km/s, 15 ps, 2.1%; branch 2 at q = (0, 1/9, 0), ×2, 18 cm⁻¹, 2.6 km/s, 12 ps, 1.7%; branch 1 at q = (0, 0, 1/7), ×2, 11 cm⁻¹, 2.0 km/s, 24 ps, 1.6%; branch 1 at q = (1/11, 0, 0), ×2, 13 cm⁻¹, 2.0 km/s, 19 ps, 1.4%. The modes nearest Γ also stand for the longer waves that the mesh misses, so their shares, and those of the lowest frequencies, depend on the mesh. The four-phonon rates are sampled at random, so the lifetime and share of a mode that is scattered mostly that way can be far off.", "It would be 16% higher without four-phonon scattering, the same with one isotope of each element, and the same by relaxation times, which treat every collision as resisting the flow. Tunnelling between modes gives 42% of it, or 0.47 W/(m K), which is left out of the shares of the heat above. Our own correction for the longest sound waves, which phono3py's mesh samples poorly, gives 8% of the conductivity. In grains of 100 nm, whose walls scatter every phonon, it is 1.05 W/(m K), or 93% as much. That includes 0.47 W/(m K) of tunnelling, which was calculated again with the walls' scattering added to the modes' widths. Of the heat in those grains, tunnelling aside, half is carried below 45 cm⁻¹ and nine tenths below 212, and the lowest three branches carry 66%. With tunnelling, the conductivity within such a grain is 1.03 W/(m K) along a, 1.19 along b and 0.89 along c. Tunnelling isn't calculated again for the mean values without four-phonon scattering and with one isotope of each element, but is held at 0.47 W/(m K).", "By the fitted force constants, the lowest optical mode at Γ is 62 cm⁻¹, with 52% of its kinetic energy on Ba and 30% on F (17% on F4); and the lowest mode of the waves that double the cell, at q = (1/2, 1/2, 1/2), is 33 cm⁻¹, with 55% of its kinetic energy on Ag, 24% on F and 21% on Ba. Under 40 cm⁻¹ the fit can be off by tens of cm⁻¹, and can hide a weak instability. A mode can be low because its atoms are heavy, so these shares needn't show which atom is held most loosely.", "At 600 K its phonons are strongly damped. Heat then also shifts their frequencies, which is left out, and can change the value by a third or more.", "A separate calculation of its harmonic spectrum, by frozen waves, found no imaginary mode at its own wavevectors.", "The remaining notes are on the crystal's structure and ground state.", "Without a U, the gap in r²SCAN of a compound with moments on an open d shell can be several times too narrow."]}, "run_times": {"this_property": ["Drawing of randomly displaced supercells: 2 s on 4 vCPUs (AMD EPYC).", "r²SCAN single point, 74 runs (spin-polarised): from 14 s (96 atoms, 4 k-points) to 2.1 min (120 atoms, 2×2×2 k-mesh) on 16 vCPUs, summing to 59 min.", "PBEsol+U single point, 3 runs (24 atoms, spin-polarised): from 5 s (30 k-points) to 19 s (112 k-points) on 16 vCPUs, summing to 35 s.", "PBEsol+U single point, 2 runs (24 atoms, 16 k-points, spin-polarised, light settings): 25 to 30 s each on 4 vCPUs (Intel Xeon).", "PBEsol+U search for the lowest filling of the orbitals, 2 runs (24 atoms, 12 k-points, spin-polarised, light settings): 25 to 39 s each on 4 vCPUs (Intel Xeon).", "PBEsol+U relaxation (24 atoms, 30 k-points, spin-polarised, 5 steps): 10 s on 16 vCPUs (AMD EPYC).", "PBEsol+U single point with band energies, 2 runs (24 atoms, 112 k-points, spin-polarised): 66 s (bands at 15 k-points) and 76 s (bands at 108 k-points) on 16 vCPUs (Intel Xeon).", "PBEsol+U DFPT permittivity and Born charges with their ground state (24 atoms, 72 k-points, further k-points of its own for the field's response, spin-polarised): 3.6 min on 16 vCPUs (Intel Xeon).", "phono3py and FourPhonon, phonon Boltzmann transport with three-phonon scattering and randomly sampled four-phonon processes, after a fit of force constants to given forces (12 atoms, 693 three-phonon q-points): 6.2 min on 16 vCPUs (AMD EPYC).", "Together these used 19 vCPU-hours."]}}